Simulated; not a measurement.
{"material": "amorphous SiO₂/largely crystalline HfO₂ with an oxide layer of 50% B and 50% Ra", "family": "dipole layers between amorphous silica and largely crystalline hafnia", "design": {"dopant": "Ra", "codopant": "B", "share": 50}, "added_cations_1e14_per_cm2": {"B": 3.63, "Ra": 3.63}, "method": "Learned potentials made this structure. NEP89 quenched the two films, and PET-MAD relaxed them, and then, with every mass set to 25 u, melted the middle of the stack at 5000 K, held it at 3200 K for 4.5 ps, cooled it to 1400 K in 9 ps and then to 100 K, and relaxed it. r²SCAN at 500 eV (PAW, Γ point, dipole correction) then relaxed it for up to 12 steps, towards 0.12 eV/Å. Atoms tagged 0 stayed where the potentials put them, and those tagged 2 moved as one body. The undoped stacks' and crystalline oxides' values were calculated beforehand in the DFT code, with the same PAW files. A threshold shift is the vacuum step of a blank, which is the same stack with a layer of HfO₂, less this stack's.", "check_against_measurements": "This method missed its check: for six elements, differences between mean shifts were 0.32 V off, where 0.25 was allowed and predicting no change gives 0.44. That supports a large change's direction, and not its size. The other quantities are unchecked. No measured shift was compared for B. No measured shift was compared for Ra.", "limits": "There is no silicon channel, gate metal or fixed charge, and the layer was put at the interface by hand. The potentials have no explicit long-range electrostatics. PET-MAD's energies favour large dipoles more than r²SCAN's do, so it probably exaggerates differences between layers. The slab's free faces can set its gap. The melt's height is fixed by an assumed volume for each oxide, which the added thickness mostly repeats.", "note": "This is one small glass. Its step scatters from glass to glass by 0.6 to 1.2 V, depending on the layer, so only the mean of many is a prediction. A state's shares are as the DFT code divides it among the atoms, and another division would give other shares.", "zero_of_the_shifts": "The blank only adds HfO₂ to HfO₂, which should shift nothing, yet its vacuum step lies 0.26 ± 0.05 V from that of the stack with no layer, for an unknown cause. So the zero of these shifts is unsure by about that much, and those from the blank were mostly more negative than the measured ones.", "threshold_shift_of_all_cells_V": {"mean": -0.933, "standard_error": 0.08, "cells": 128, "mean_from_the_stack_with_no_layer": -0.669}, "r2SCAN": {"vacuum_step_hafnia_less_silica_eV": -0.112, "slab_gap_eV": 4.112, "highest_filled_state_shares": {"Si": 0.0, "O": 0.96, "Hf": 0.04, "Ra": 0.0, "B": 0.0}, "lowest_empty_state_shares": {"Si": 0.15, "O": 0.65, "Hf": 0.11, "Ra": 0.07, "B": 0.02}, "threshold_shift_V": -1.292, "largest_force_left_eV_per_angstrom": 0.119, "dopants": {"B": {"effective_coordination_number": 2.97, "oxygen_bond_angstrom": 1.372, "share_of_its_oxygens_on_Si": 0.27, "share_of_its_oxygens_on_Hf": 0.64}, "Ra": {"effective_coordination_number": 6.32, "oxygen_bond_angstrom": 2.797, "share_of_its_oxygens_on_Si": 0.12, "share_of_its_oxygens_on_Hf": 0.96}}, "Si_O_Si_bridges": 45, "oxygens_on_one_Si": 6, "O_O_bonds": 0}, "structure_from_the_learned_potentials": {"cell_angstrom": [10.5, 10.5, 29.0], "elements": "Si O Si O O Si Si O Si O O O O Si O Si O O O O Si O Si O O Si Si Si O O O O Si O O Si O O O Si O O O Si O Si O O O O O O O Si Si O O O O O O O Si Si Si O Si O O Si O O O Hf O O O Hf Hf O Hf O O O O O O O O O O Hf O O O Hf O O O Hf O O O O O Hf O O O Hf O Hf O Hf Hf O Hf O O O O O Hf Hf O Hf Hf O O O Hf O Hf Hf O O Hf O O O Hf O Hf Hf Ra O B O Ra Ra O O O O Ra B B O O B O O", "tags": "000011000110111111111010000111101010110101001101010011001110000000001100122111212212122122211111112122112221221221221211122211112212211221222111111111111111111111", "positions_angstrom": [[4.75, 7.036, 8.585], [2.42, 5.132, 5.839], [0.911, 1.338, 6.104], [9.968, 1.146, 5.335], [8.187, 1.086, 12.032], [7.541, 5.904, 9.258], [4.015, 5.354, 6.217], [6.361, 6.863, 8.795], [9.177, 10.267, 5.768], [10.488, 8.375, 9.892], [5.632, 0.593, 11.83], [8.077, 5.046, 7.938], [1.792, 3.182, 12.799], [4.239, 0.431, 11.024], [4.31, 2.722, 13.76], [9.487, 7.828, 11.018], [2.717, 5.004, 10.466], [7.862, 5.305, 12.958], [4.534, 0.705, 9.436], [2.345, 8.54, 9.207], [1.539, 4.647, 9.372], [4.184, 5.686, 7.826], [3.106, 8.18, 10.576], [8.884, 2.545, 8.05], [4.571, 6.675, 5.429], [6.017, 2.934, 6.192], [1.333, 4.062, 6.433], [6.82, 1.599, 11.395], [2.239, 7.161, 11.478], [5.433, 5.417, 12.648], [3.626, 9.462, 11.368], [9.097, 10.41, 7.408], [0.536, 2.992, 11.796], [2.568, 8.235, 5.448], [3.174, 1.402, 11.734], [8.727, 3.839, 7.077], [9.263, 9.306, 11.74], [6.934, 1.478, 9.77], [7.56, 3.459, 5.987], [9.502, 5.425, 13.031], [10.188, 4.301, 6.44], [6.984, 4.904, 10.416], [1.618, 2.688, 5.598], [0.97, 7.788, 8.801], [0.94, 6.132, 8.979], [9.485, 0.402, 11.368], [4.386, 8.223, 7.525], [0.171, 1.395, 11.92], [6.209, 0.022, 7.444], [9.624, 0.614, 9.785], [0.701, 8.116, 7.266], [10.209, 9.089, 5.248], [0.693, 3.533, 10.248], [2.937, 2.09, 13.194], [6.171, 10.5, 5.814], [0.667, 1.459, 7.704], [8.482, 6.947, 10.091], [6.555, 3.056, 12.053], [4.363, 7.291, 10.113], [5.818, 1.536, 5.353], [7.659, 10.104, 5.238], [1.819, 3.884, 7.954], [4.148, 8.184, 5.902], [5.887, 1.155, 8.554], [1.2, 8.951, 5.962], [4.926, 4.071, 5.8], [9.696, 1.158, 8.294], [5.078, 9.391, 5.313], [9.931, 4.018, 12.381], [6.701, 4.661, 11.986], [1.77, 10.483, 5.974], [5.759, 2.565, 7.763], [6.923, 5.9, 17.763], [4.278, 2.448, 23.338], [0.278, 9.452, 21.749], [5.771, 4.134, 15.939], [5.584, 9.078, 17.447], [5.321, 9.14, 19.451], [6.944, 7.698, 22.235], [1.35, 9.943, 17.367], [4.281, 5.947, 23.336], [3.135, 0.699, 23.759], [9.254, 0.913, 19.489], [5.577, 7.697, 23.707], [4.288, 4.86, 18.443], [0.28, 5.95, 21.749], [5.529, 9.451, 21.751], [8.885, 10.396, 15.683], [0.325, 4.198, 23.704], [8.054, 2.448, 21.946], [8.057, 5.949, 21.944], [1.475, 2.441, 15.96], [7.024, 7.837, 20.065], [6.72, 0.134, 19.91], [6.719, 4.212, 20.08], [3.847, 4.778, 16.376], [8.127, 9.349, 17.784], [1.627, 0.868, 20.16], [8.385, 4.198, 23.757], [2.747, 6.178, 19.053], [5.526, 2.45, 21.75], [3.136, 7.699, 23.758], [7.64, 1.859, 15.391], [10.234, 8.808, 18.966], [0.275, 2.447, 21.746], [9.53, 2.447, 23.334], [3.134, 4.199, 23.762], [3.096, 5.467, 12.782], [5.576, 4.197, 23.706], [9.533, 9.447, 23.337], [3.611, 10.018, 19.109], [9.529, 5.947, 23.334], [0.328, 0.699, 23.706], [0.617, 6.206, 16.152], [1.693, 4.199, 22.233], [2.806, 9.449, 21.947], [10.047, 9.023, 16.889], [5.529, 5.948, 21.75], [4.448, 7.268, 19.472], [9.902, 4.068, 19.51], [1.718, 4.413, 19.964], [8.387, 0.7, 23.761], [4.28, 9.449, 23.336], [6.943, 0.698, 22.236], [6.028, 1.602, 17.409], [8.5, 9.548, 19.714], [5.409, 2.246, 15.371], [9.433, 7.102, 16.79], [2.804, 2.449, 21.948], [2.807, 5.947, 21.947], [1.646, 9.55, 19.31], [5.576, 0.7, 23.708], [1.693, 0.698, 22.232], [6.802, 10.469, 16.661], [3.617, 2.678, 16.44], [8.055, 9.449, 21.953], [1.695, 7.698, 22.233], [1.032, 2.374, 17.873], [8.386, 7.696, 23.761], [0.327, 7.7, 23.705], [6.942, 4.198, 22.233], [0.724, 5.688, 18.289], [6.059, 5.961, 19.465], [0.169, 2.175, 19.653], [4.271, 2.23, 19.348], [10.056, 2.004, 15.456], [4.295, 5.584, 13.41], [5.524, 0.162, 15.149], [7.942, 3.552, 17.767], [7.15, 6.734, 15.45], [1.915, 7.704, 20.065], [0.902, 8.045, 15.573], [2.304, 1.227, 14.45], [9.908, 6.784, 12.204], [3.289, 9.193, 15.603], [0.525, 4.777, 19.276], [2.696, 5.847, 11.546], [2.768, 6.515, 17.061], [4.31, 5.964, 14.723], [8.897, 1.291, 15.425], [1.787, 4.404, 15.792], [9.93, 5.582, 14.574]]}, "structure_after_r2SCAN": {"cell_angstrom": [10.5, 10.5, 29.0], "elements": "Si O Si O O Si Si O Si O O O O Si O Si O O O O Si O Si O O Si Si Si O O O O Si O O Si O O O Si O O O Si O Si O O O O O O O Si Si O O O O O O O Si Si Si O Si O O Si O O O Hf O O O Hf Hf O Hf O O O O O O O O O O Hf O O O Hf O O O Hf O O O O O Hf O O O Hf O Hf O Hf Hf O Hf O O O O O Hf Hf O Hf Hf O O O Hf O Hf Hf O O Hf O O O Hf O Hf Hf Ra O B O Ra Ra O O O O Ra B B O O B O O", "tags": "000011000110111111111010000111101010110101001101010011001110000000001100122111212212122122211111112122112221221221221211122211112212211221222111111111111111111111", "positions_angstrom": [[4.75, 7.036, 8.585], [2.42, 5.132, 5.839], [0.911, 1.338, 6.104], [9.968, 1.146, 5.335], [8.103, 0.997, 12.02], [7.546, 5.905, 9.243], [4.015, 5.354, 6.217], [6.361, 6.863, 8.795], [9.177, 10.267, 5.768], [10.502, 8.396, 9.886], [5.525, 0.661, 11.784], [8.077, 5.046, 7.938], [1.68, 3.249, 12.677], [4.164, 0.484, 10.938], [4.232, 2.867, 13.49], [9.494, 7.81, 10.986], [2.647, 5.006, 10.45], [7.785, 5.396, 12.887], [4.51, 0.701, 9.357], [2.349, 8.55, 9.154], [1.484, 4.647, 9.359], [4.184, 5.686, 7.826], [3.087, 8.207, 10.539], [8.884, 2.545, 8.05], [4.571, 6.675, 5.429], [6.017, 2.934, 6.192], [1.333, 4.062, 6.433], [6.772, 1.607, 11.396], [2.189, 7.194, 11.408], [5.344, 5.449, 12.426], [3.578, 9.511, 11.305], [9.097, 10.41, 7.408], [0.408, 2.992, 11.725], [2.568, 8.235, 5.448], [3.066, 1.49, 11.525], [8.727, 3.839, 7.077], [9.234, 9.269, 11.725], [6.915, 1.48, 9.77], [7.56, 3.459, 5.987], [9.426, 5.392, 12.949], [10.188, 4.301, 6.44], [7.006, 4.878, 10.366], [1.618, 2.688, 5.598], [0.97, 7.788, 8.801], [0.901, 6.135, 8.948], [9.424, 0.371, 11.358], [4.386, 8.223, 7.525], [0.091, 1.39, 11.884], [6.209, 0.022, 7.444], [9.574, 0.594, 9.772], [0.701, 8.116, 7.266], [10.209, 9.089, 5.248], [0.591, 3.541, 10.179], [2.874, 2.175, 13.002], [6.171, 10.5, 5.814], [0.667, 1.459, 7.704], [8.488, 6.969, 10.03], [6.583, 3.073, 12.05], [4.349, 7.314, 10.102], [5.818, 1.536, 5.353], [7.659, 10.104, 5.238], [1.819, 3.884, 7.954], [4.148, 8.184, 5.902], [5.887, 1.155, 8.554], [1.2, 8.951, 5.962], [4.926, 4.071, 5.8], [9.696, 1.158, 8.294], [5.078, 9.391, 5.313], [9.746, 3.97, 12.263], [6.662, 4.684, 11.931], [1.77, 10.483, 5.974], [5.759, 2.565, 7.763], [6.821, 6.02, 17.468], [4.225, 2.504, 23.001], [0.224, 9.508, 21.413], [5.739, 4.246, 15.592], [5.603, 9.155, 17.061], [5.3, 9.194, 19.06], [6.89, 7.754, 21.898], [1.347, 10.06, 17.023], [4.227, 6.003, 23.0], [3.081, 0.755, 23.423], [9.163, 1.003, 19.101], [5.524, 7.753, 23.371], [4.233, 4.946, 18.177], [0.226, 6.006, 21.413], [5.475, 9.507, 21.415], [8.937, 10.526, 15.337], [0.272, 4.254, 23.368], [8.001, 2.504, 21.61], [8.003, 6.005, 21.608], [1.486, 2.558, 15.7], [7.0, 7.894, 19.727], [6.677, 0.165, 19.558], [6.68, 4.266, 19.752], [3.858, 4.904, 16.143], [8.119, 9.432, 17.416], [1.558, 0.93, 19.824], [8.331, 4.255, 23.421], [2.696, 6.259, 18.794], [5.472, 2.506, 21.414], [3.083, 7.755, 23.422], [7.662, 1.968, 15.1], [10.228, 8.943, 18.618], [0.221, 2.503, 21.41], [9.476, 2.503, 22.998], [3.08, 4.255, 23.426], [3.037, 5.528, 12.746], [5.522, 4.253, 23.37], [9.479, 9.504, 23.001], [3.604, 10.092, 18.729], [9.476, 6.003, 22.998], [0.274, 0.756, 23.37], [0.636, 6.322, 15.911], [1.64, 4.255, 21.897], [2.753, 9.505, 21.611], [10.064, 9.14, 16.544], [5.475, 6.004, 21.413], [4.402, 7.354, 19.19], [9.866, 4.132, 19.184], [1.683, 4.478, 19.668], [8.333, 0.756, 23.425], [4.227, 9.505, 23.0], [6.89, 0.755, 21.9], [6.023, 1.704, 17.081], [8.467, 9.599, 19.354], [5.351, 2.355, 15.112], [9.458, 7.221, 16.519], [2.75, 2.505, 21.612], [2.754, 6.004, 21.611], [1.652, 9.648, 18.956], [5.523, 0.756, 23.372], [1.639, 0.754, 21.896], [6.824, 10.614, 16.312], [3.615, 2.801, 16.187], [8.002, 9.505, 21.617], [1.641, 7.754, 21.897], [1.01, 2.46, 17.574], [8.332, 7.752, 23.424], [0.274, 7.756, 23.369], [6.889, 4.254, 21.897], [0.699, 5.761, 18.002], [6.003, 6.01, 19.172], [0.088, 2.229, 19.327], [4.236, 2.318, 19.042], [10.075, 2.155, 15.126], [4.284, 5.693, 13.275], [5.533, 0.298, 14.819], [7.948, 3.708, 17.341], [7.101, 7.004, 15.266], [1.859, 7.799, 19.737], [0.902, 8.127, 15.235], [2.317, 1.271, 14.239], [9.928, 6.718, 12.107], [3.323, 9.218, 15.371], [0.493, 4.836, 18.975], [2.628, 5.871, 11.511], [2.744, 6.654, 16.811], [4.379, 6.198, 14.533], [8.927, 1.423, 15.1], [1.825, 4.523, 15.541], [9.896, 5.528, 14.458]]}, "run_times": ["melt and quench of 2 cells with the learned potential PET-MAD, 64 runs (162 atoms): 3,363 to 5,382 s each on 4 vCPUs (AMD EPYC).", "r²SCAN relaxation, 128 runs (162 atoms): 277 to 1,927 s each on 16 vCPUs (AMD EPYC, Intel Xeon).", "HSE06 single point, 4 runs (162 atoms): 402 to 919 s each on 16 vCPUs (AMD EPYC, Intel Xeon)."]}